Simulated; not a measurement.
{"formula": "BaV2O6", "space_group": "C2/m", "property": "Seebeck coefficient against doping and temperature", "of": {"carriers": "electrons"}, "method": {"name": "Boltzmann equation at a constant relaxation time, on r²SCAN's bands with spin–orbit coupling", "program": "The DFT code and BoltzTraP2 26.3.1", "known_error": "In our only tests with gaps over 1 eV in r²SCAN, on three oxides and TiCoSb, whose gaps reach 2.2 eV, it fell short of all 14 measured coefficients, typically by a third."}, "notes": ["BoltzTraP2 interpolated the bands from 169 k-points that symmetry leaves distinct, and misses further points near the edges by about 2 meV.", "Each mass is that of one parabolic band with as many electrons and the same conductivity or Seebeck coefficient.", "While one sign of carrier conducts, the coefficient depends on how the relaxation time changes with energy, and not on its length. The second set of values has scattering in proportion to the density of states, which in doped crystals missed measurements by more, nearly always falling short, and sometimes had the wrong sign.", "Doping only moves the Fermi level in the static crystal's bands, which is crude at 10²¹ per cm³. Phonon drag and polarons are left out, and whether the crystal can be so doped or so heated isn't calculated.", "The remaining notes are on the crystal's structure and ground state.", "In our tests on thirteen oxides of pentavalent V, the gap in r²SCAN was from 13% narrower than the measured one to 30% wider, and more often wider."], "caution": "Some of these results are doubtful; see the notes after them.", "structure": {"cell": {"a": 11.027, "b": 3.754, "c": 7.477, "beta": 102.52}, "sites": [["Ba", "2a", 0, 0, 0], ["V", "4i", 0.2341, 0, 0.6564], ["O", "4i", 0.0984, 0, 0.7062], ["O", "4i", 0.2485, 0, 0.4015], ["O", "4i", 0.3436, 0, 0.8507]], "relaxed_in": "r²SCAN", "starting_structure": "a guess, made by putting other elements into another crystal's structure, and relaxing or resizing it with learned potentials"}, "values": {"net_doping_per_cm3": [1e+18, 1e+19, 1e+20, 1e+21], "seebeck_coefficient_microvolt_per_K": {"300 K": [-879, -680, -482, -283], "600 K": [-909, -710, -512, -311], "900 K": [-914, -716, -517, -316]}, "seebeck_coefficient_with_scattering_by_density_of_states_microvolt_per_K": {"300 K": [-881, -683, -485, -287], "600 K": [-950, -752, -553, -354], "900 K": [-959, -761, -563, -363]}, "seebeck_coefficient_by_axis_microvolt_per_K": {"best conducting": {"300 K": [-879, -681, -482, -282], "600 K": [-906, -707, -509, -308], "900 K": [-911, -713, -515, -314]}, "second": {"300 K": [-898, -699, -502, -307], "600 K": [-925, -727, -528, -328], "900 K": [-924, -725, -526, -325]}, "third": {"300 K": [-778, -580, -381, -185], "600 K": [-835, -637, -439, -240], "900 K": [-857, -659, -461, -261]}}, "conductivity_over_relaxation_time_1e18_per_ohm_m_s": {"300 K": [0.0017, 0.017, 0.17, 1.8], "600 K": [0.0019, 0.019, 0.19, 1.9], "900 K": [0.0018, 0.018, 0.18, 1.8]}, "conductivity_over_relaxation_time_by_axis_1e18_per_ohm_m_s": {"best conducting": {"300 K": [0.004, 0.04, 0.4, 4.1], "600 K": [0.0042, 0.042, 0.42, 4.2], "900 K": [0.004, 0.04, 0.4, 4.0]}, "second": {"300 K": [0.001, 0.01, 0.1, 1.1], "600 K": [0.0013, 0.013, 0.13, 1.3], "900 K": [0.0013, 0.013, 0.13, 1.4]}, "third": {"300 K": [0.00022, 0.0022, 0.022, 0.19], "600 K": [0.00012, 0.0012, 0.012, 0.11], "900 K": [8.3e-05, 0.00083, 0.0083, 0.079]}}, "fermi_level_above_the_conduction_band_bottom_eV": {"300 K": [-0.2, -0.14, -0.08, -0.02], "600 K": [-0.44, -0.33, -0.21, -0.08], "900 K": [-0.69, -0.52, -0.34, -0.15]}, "conductivity_mass_in_electron_masses": {"300 K": [16, 16, 16, 16], "600 K": [15, 15, 15, 15], "900 K": [16, 16, 16, 16]}, "seebeck_mass_in_electron_masses": {"300 K": [20, 20, 20, 19], "600 K": [12, 12, 12, 12], "900 K": [8.6, 8.6, 8.6, 8.3]}, "highest_power_factor_over_relaxation_time_1e10_W_per_m_K2_s": {"300 K": 14, "600 K": 18, "900 K": 18}, "doping_at_that_power_factor_per_cm3": {"300 K": 1e+21, "600 K": 1e+21, "900 K": 1e+21}, "seebeck_coefficient_at_that_power_factor_microvolt_per_K": {"300 K": -283, "600 K": -311, "900 K": -316}, "gap_of_these_bands_eV": 3.26}, "ground_state": {"method": "r²SCAN", "program": "dft", "energy_above_hull_meV_per_atom": 72, "magnetic_order": "none"}, "notes_on_the_results": {"notes": ["The electrons are so heavy that they may hop rather than move in bands, which the calculation assumes.", "The bands have a gap of 3.26 eV, against a gap of 3.26 eV without spin–orbit coupling.", "Within 0.3 eV of their bottom, the conduction bands have minima at the zone-boundary point k = (0.5, 0.5, 0) (one valley), at the zone-boundary point k = (1, 0, 0) (one valley, 0.02 eV higher) and at a point near k = (1, 0.37, 0) (2 valleys, 0.06 eV higher). Here k is in the reciprocal axes of the conventional cell. Valleys with a barrier of under 15 meV between them count as one.", "The values without an axis are for grains of all orientations side by side. In so low a symmetry the axes are the conductivity's principal ones, which are found anew at each doping and temperature. It can conduct under 5% as well along the third as it does at best, so the coefficient there is of little use.", "The highest power factor is sought among the dopings of 10¹⁷ to 10²¹ per cm³ that give the coefficient the carriers' own sign, and leave the Fermi level within 0.5 eV of the gap. At 300, 600 and 900 K it is still rising at one of those limits.", "The remaining notes are on the crystal's structure and ground state.", "The crystal lies 72 meV per atom above another structure of this formula, one from the Materials Project in space group C222."]}, "run_times": {"this_property": ["r²SCAN+SOC single point with band energies, 2 runs (9 atoms, 60 k-points): 13 s (bands at 82 k-points) and 22 s (bands at 123 k-points) on 16 vCPUs (AMD EPYC).", "BoltzTraP2, band interpolation and Boltzmann transport (9 atoms, 10 bands, 169 irreducible k-points): 6 s on 4 vCPUs (AMD EPYC).", "BoltzTraP2, band interpolation and search for valleys (9 atoms, 10 bands, 169 irreducible k-points): 3 s on 4 vCPUs (AMD EPYC).", "Together these used 9.9 vCPU-minutes."]}}